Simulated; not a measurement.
{"formula": "YIrPdIn", "space_group": "F-43m", "property": "Bader charges", "method": {"name": "r²SCAN, with Bader's analysis of the density", "program": "our DFT code", "known_error": "In our tests on over 100 crystals, our DFT code's and VASP's mean charges of an element differed by 0.01 e in the median, and by about 0.3 e at most, in perchlorates, where our DFT code's match a calculation with all the electrons."}, "notes": ["A Bader charge is not an oxidation state: in a salt it's usually smaller, and in an alloy it also counts how the atoms share the space.", "Our own script averages the atoms' charges, and gives any maximum of the density on a bond between two like atoms of a non-metal or metalloid to those atoms.", "Electrons between the atoms, as in an electride, count as an atom's unless the density has a maximum there.", "The values leave out spin–orbit coupling."], "values": {"mean_charges_e": {"Y": 1.71, "Ir": -1.48, "Pd": -0.73, "In": 0.5}, "mean_basin_volumes_Å3": {"Y": 13.4, "Ir": 24.5, "Pd": 19.8, "In": 17.2}}, "structure": {"cell": {"a": 6.689}, "sites": [["Y", "4a", 0, 0, 0], ["Ir", "4c", 0.25, 0.25, 0.25], ["Pd", "4d", 0.75, 0.75, 0.75], ["In", "4b", 0.5, 0.5, 0.5]], "relaxed_in": "r²SCAN", "starting_structure": "a calculated one from the Alexandria database"}, "ground_state": {"method": "r²SCAN", "program": "our DFT code", "energy_above_hull_meV_per_atom": 99, "magnetic_order": "none"}, "run_times": {"this_property": ["Our DFT code, r²SCAN single point with Bader charges (4 atoms, 14×14×14 k-mesh): 18 s on 4 vCPUs (Intel Xeon)."]}}